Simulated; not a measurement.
{"formula": "Ba4SbPO", "space_group": "I4mm", "property": "Seebeck coefficient against doping and temperature", "of": {"carriers": "electrons"}, "method": {"name": "Boltzmann equation at a constant relaxation time, on r²SCAN's bands with spin–orbit coupling and without rVV10", "program": "The DFT code and BoltzTraP2 26.3.1", "known_error": "In our tests on 18 doped crystals with gaps under 1 eV in r²SCAN, it missed 76 measured coefficients by 24 μV/K in the median, and nine in ten by under 100. Our checks add no k-points between the lines that a note describes, so a value can occasionally be off by several times what they show, above all where many bands cross near an edge, as in a supercell."}, "notes": ["Each mass is that of one parabolic band with as many electrons and the same conductivity or Seebeck coefficient. Those are of the electrons alone, and count the undoped crystal's own among them.", "The values without an axis are for grains of all orientations side by side.", "While one sign of carrier conducts, the coefficient depends on how the relaxation time changes with energy, and not on its length. The second set of values has scattering in proportion to the density of states, which in doped crystals missed measurements by more, nearly always falling short, and sometimes had the wrong sign.", "Doping only moves the Fermi level in the static crystal's bands, which is crude at 10²¹ per cm³. Phonon drag and polarons are left out, and whether the crystal can be so doped or so heated isn't calculated.", "The remaining notes are on the crystal's structure and ground state.", "Without spin–orbit coupling, a narrow gap in r²SCAN+rVV10 of a compound of Sb, Te, Hg or Tl can be too wide as well as too narrow.", "With spin–orbit coupling a gap in r²SCAN+rVV10 is usually too narrow, so it needn't be nearer the real one than the gap without."], "caution": "Some of these results are doubtful; see the notes after them.", "structure": {"cell": {"a": 5.131, "c": 18.069}, "sites": [["Ba", "2a", 0, 0, 0], ["Ba", "2a", 0, 0, 0.3591], ["Ba", "4b", 0, 0.5, 0.1623], ["Sb", "2a", 0, 0, 0.8057], ["P", "2a", 0, 0, 0.536], ["O", "2a", 0, 0, 0.1414]], "relaxed_in": "r²SCAN+rVV10", "starting_structure": "a calculated one from the Alexandria database"}, "values": {"net_doping_per_cm3": [1e+18, 1e+19, 1e+20, 1e+21], "seebeck_coefficient_microvolt_per_K": {"300 K": [-353, -170, -52, null], "600 K": [-450, -257, -102, null], "900 K": [-471, -318, -150, null]}, "seebeck_coefficient_with_scattering_by_density_of_states_microvolt_per_K": {"300 K": [-300, -121, -12, null], "600 K": [-386, -194, -37, null], "900 K": [-417, -244, -70, null]}, "seebeck_coefficient_by_axis_microvolt_per_K": {"a": {"300 K": [-353, -170, -53, null], "600 K": [-451, -258, -105, null], "900 K": [-474, -322, -154, null]}, "c": {"300 K": [-355, -170, -39, null], "600 K": [-438, -244, -63, null], "900 K": [-443, -286, -101, null]}}, "conductivity_over_relaxation_time_1e18_per_ohm_m_s": {"300 K": [0.094, 0.9, 6.9, null], "600 K": [0.081, 0.78, 6.3, null], "900 K": [0.073, 0.66, 5.5, null]}, "conductivity_over_relaxation_time_by_axis_1e18_per_ohm_m_s": {"a": {"300 K": [0.13, 1.2, 9.3, null], "600 K": [0.11, 1.1, 8.6, null], "900 K": [0.1, 0.9, 7.7, null]}, "c": {"300 K": [0.029, 0.28, 2.0, null], "600 K": [0.024, 0.23, 1.6, null], "900 K": [0.02, 0.18, 1.3, null]}}, "undoped_seebeck_coefficient_microvolt_per_K": {"600 K": -157, "900 K": -156}, "undoped_seebeck_coefficient_with_scattering_by_density_of_states_microvolt_per_K": {"600 K": -336, "900 K": -289}, "undoped_seebeck_coefficient_by_axis_microvolt_per_K": {"a": {"600 K": -153, "900 K": -157}, "c": {"600 K": -194, "900 K": -144}}, "undoped_conductivity_over_relaxation_time_1e18_per_ohm_m_s": {"600 K": 0.00096, "900 K": 0.025}, "undoped_conductivity_over_relaxation_time_by_axis_1e18_per_ohm_m_s": {"a": {"600 K": 0.0013, "900 K": 0.035}, "c": {"600 K": 0.00028, "900 K": 0.0069}}, "undoped_carriers_of_each_sign_per_cm3": {"600 K": 7100000000000000.0, "900 K": 2.4e+17}, "fermi_level_above_the_conduction_band_bottom_eV": {"300 K": [-0.04, 0.03, 0.19, null], "600 K": [-0.14, -0.01, 0.17, null], "900 K": [-0.27, -0.09, 0.14, null]}, "conductivity_mass_in_electron_masses": {"300 K": [0.3, 0.31, 0.41, null], "600 K": [0.35, 0.36, 0.45, null], "900 K": [0.42, 0.43, 0.51, null]}, "seebeck_mass_in_electron_masses": {"300 K": [0.33, 0.34, 0.38, null], "600 K": [0.36, 0.36, 0.39, null], "900 K": [0.39, 0.4, 0.44, null]}, "highest_power_factor_over_relaxation_time_1e10_W_per_m_K2_s": {"300 K": 2.7, "600 K": 8.9, "900 K": 18}, "doping_at_that_power_factor_per_cm3": {"300 K": 2e+19, "600 K": 9e+20, "900 K": 1e+21}, "seebeck_coefficient_at_that_power_factor_microvolt_per_K": {"300 K": -134, "600 K": -57, "900 K": -80}, "with_a_coefficient_of_at_least_100_microvolt_per_K": {"highest_power_factor_over_relaxation_time_1e10_W_per_m_K2_s": {"600 K": 6.9, "900 K": 13}, "doping_at_that_power_factor_per_cm3": {"600 K": 5e+19, "900 K": 3e+20}, "seebeck_coefficient_at_that_power_factor_microvolt_per_K": {"600 K": -142, "900 K": -101}}, "gap_of_these_bands_eV": 0.83}, "ground_state": {"method": "r²SCAN+rVV10", "program": "dft", "energy_above_hull_meV_per_atom": 2, "magnetic_order": "none"}, "notes_on_the_results": {"notes": ["The undoped crystal's own electrons and holes change the coefficient by 10 μV/K or more up to 10¹⁸ per cm³ at 900 K, and the second set's often at heavier doping and lower temperature too. Those values hang on the gap, and on giving electrons and holes the same relaxation time. r²SCAN usually makes a gap too narrow. HSE06 gives these bands a gap of 1.07 eV.", "The bands have a gap of 0.83 eV, against a gap of 0.94 eV without spin–orbit coupling.", "Within 0.3 eV of their bottom, the conduction bands have minima at the zone-boundary point k = (0, 0, 1) (one valley). Here k is in the reciprocal axes of the conventional cell. Valleys with a barrier of under 15 meV between them count as one. Where two bands cross, the interpolation can make the crossing look like a valley.", "The sums count the calculated bands' states within 1.2 eV of the band edges, with BoltzTraP2's limit on the Fermi function's argument (fd._FD_XMAX) set to 60. For the second set, our script finds the mean squared velocity at each energy in bins of 0.005 meV, on up to eight randomly shifted k-meshes.", "BoltzTraP2 interpolated the bands from 167 k-points that symmetry leaves distinct, and misses further points near the edges by about 1 meV. The crystal's lattice planes lie up to 9.0 Å apart, so each k-point near a band edge was put on a line of 16 across the zone, at right angles to those planes. As a check, the sums were repeated with lines of half as many, and with a Fourier series that is smoother from one line to the next, each time with other random shifts. That changes the given tables of Seebeck coefficients and conductivities by 1% or less, with a coefficient's size taken as at least 86 μV/K and at most 500.", "The undoped values hang on the gap, and the coefficient above all on the assumption that electrons and holes have the same relaxation time. At 600 K they hold only for a perfect crystal, since a real one's defects can outnumber so few carriers. At 300 K so few carriers cross the gap that they aren't given.", "A null Seebeck coefficient at one doping is where the Fermi level would lie over 0.5 eV beyond the gap, which wasn't calculated.", "The highest power factor is sought among the dopings of 10¹⁷ to 10²¹ per cm³ that give the coefficient the carriers' own sign, and leave the Fermi level within 0.5 eV of the gap. At 600 and 900 K it is still rising at one of those limits. At 600 and 900 K its coefficient is under 100 μV/K in size, so the carriers' own conduction of heat would leave a poor thermoelectric."]}, "run_times": {"this_property": ["r²SCAN single point, 2 runs (7 atoms): 9 s (75 k-points) and 14 s (200 k-points) on 4 vCPUs (AMD EPYC).", "r²SCAN single point with band energies, 2 runs (7 atoms, 100 k-points): 11 s (bands at 3 k-points) and 23 s (bands at 60 k-points) on 4 vCPUs (AMD EPYC).", "r²SCAN+SOC single point with band energies, 2 runs (7 atoms, 72 k-points): 17 s (bands at 27 k-points) and 25 s (bands at 38 k-points) on 16 vCPUs (Intel Xeon).", "r²SCAN+SOC single point with band energies (7 atoms, 72 k-points, bands at 11 k-points): 43 s on 4 vCPUs (Intel Xeon).", "r²SCAN+SOC single point with band energies (7 atoms, 72 k-points, bands at 121 k-points): 4.2 min on 4 vCPUs (Intel Xeon).", "BoltzTraP2, band interpolation and Boltzmann transport, 3 runs (7 atoms, 18 bands): from 17 s (167 irreducible k-points) to 20 s (98 irreducible k-points) on 4 vCPUs (AMD EPYC), summing to 54 s.", "BoltzTraP2, band interpolation and search for valleys (7 atoms, 18 bands, 52 irreducible k-points): 3 s on 4 vCPUs (AMD EPYC).", "Together these used 39 vCPU-minutes."]}}